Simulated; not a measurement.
{"material": "Sc₃In on AlN(0001)", "family": "contacts to nitride semiconductors", "design": {"semiconductor": "AlN", "face": "(0001)", "contact": "Sc3In"}, "name": "Sc₃In on AlN(0001)", "semiconductor": "AlN", "semiconductor_face": "(0001)", "contact": "Sc3In", "contact_structure": "relaxed from COD 2310365", "contact_space_group": "P6_3/mmc", "spin": "none, so any magnetic order is left out", "terminating_element": null, "segregated_element": null, "method": "Periodic cells of alternating semiconductor and contact, each with two interfaces and its own orientation of the contact, which takes the strain. The learned potential PET-MAD chose each cell's endings and arrangement. Our DFT code then relaxed all but the semiconductor's middle in r²SCAN (PAW, 480 eV). A barrier joins r²SCAN's Fermi level to the bulk's HSE06 band edges through the electrostatic potential in that middle, with spin–orbit coupling in the valence edge. It is the named face's, and the interface energy is the mean of that face's and the opposite one's. The interface energy is against the bulk semiconductor and the strained contact, whose strain energy is the learned potential's, at the chemical potentials given, which are in the middle of any range that is left free, and against the pure element for any added atoms. That with no reservoir has each cell at the potentials that favour it least, of those that the two crystals allow. A relaxation has settled once its forces are under 0.12 eV/Å and the next step promises under 0.03 eV, or once they are under 0.35 eV/Å and two steps have gained under 0.03 eV.", "check_against_measurements": {"summary": "This method failed its comparison with measurements on such contacts. Against published electron barriers of 13 contacts on GaN and AlN, it was 1.16 eV off (root mean square), though studies of n-type and p-type layers differ by more than that among themselves. Within one study, the difference between two contacts was 1.00 eV off, which is worse than the 0.42 eV of predicting none. AlGaN₂, BN, most compounds and interface energies are unchecked. That comparison came before the search was made to favour stoichiometric faces, and a rerun of most of its cases was still worse than predicting none. The calculated gaps of GaN and AlN are 3.15 and 5.61 eV, against a measured 3.43 (Liu et al., MRS Proceedings) and 6.02 (Physical Review B 82, 075208, 2010). So these values are this method's, and aren't known to be a real contact's.", "properties": {}}, "notes": ["on this polar face the barrier is rough, as the potential's slope in the semiconductor's middle is followed in a straight line to the face", "every interface is clean and at 0 K; the search lets the outer 3 to 4 Å of each crystal mix, which for a reactive metal can take up most or all of the contact, as that may be only 11 Å thick", "the search is short and can miss the lowest arrangement, and the barriers have no image lowering or band bending", "the k-mesh is shifted to leave out the zone's centre, so states at a band's very edge aren't sampled; a negative barrier means that the Fermi level lies in the band, and its size is rough", "VASP supplied the band edges' small steps from the k-mesh to the true extrema, and the spin–orbit shift", "in choosing the cells, any more or less N than a stoichiometric face has was priced at whichever end of the semiconductor's range of chemical potentials favours it least", "the search could add or remove outer atoms, so the element that meets the contact needn't be the one that usually ends this face"], "caution": "Some of these results are doubtful; see the notes after them.", "electron_barrier_eV": 2.75, "hole_barrier_eV": 2.86, "hse06_band_gap_eV": 5.61, "interface_energy_J_per_m2": -0.36, "interface_energy_with_no_reservoir_J_per_m2": 0.66, "values_are": "means over the cells", "cells_without_a_result": 0, "barrier_standard_error_eV": 0.27, "barrier_standard_error_is": "from the 0.27 eV by which such a contact's cells usually scatter", "chemical_potentials_against_the_elements_eV": {"Al": -1.63, "N": -1.63, "Sc": -0.24, "In": -0.73}, "cells": [{"contact_face": "(0001)", "contact_strains_percent": [-3.5, -3.5], "area_angstrom2": 33.4, "formula": "Al36In5N38Sc19", "electron_barrier_eV": 2.75, "hole_barrier_eV": 2.86, "interface_energy_J_per_m2": -0.36, "rough_electron_barrier_at_the_opposite_face_eV": 0.6, "k_mesh": [6, 6, 1], "largest_force_eV_per_angstrom": 0.112, "relaxation_settled": true, "thickest_mixed_layer_angstrom": 1.5, "contact_atoms": 24, "contact_atoms_over_3.6_angstrom_from_the_semiconductors": 13, "structure_from_the_learned_potential": {"lattice_angstrom": [[6.212, 0.0, 0.0], [-3.106, 5.38, 0.0], [0.011, -0.011, 38.233]], "species": ["In", "Sc", "Sc", "Sc", "N", "Sc", "Sc", "Sc", "Sc", "N", "N", "N", "N", "Al", "Al", "Al", "Al", "N", "N", "N", "N", "Al", "Al", "Al", "Al", "N", "N", "N", "N", "Al", "Al", "Al", "Al", "N", "N", "N", "N", "Al", "Al", "Al", "Al", "N", "N", "N", "N", "Al", "Al", "Al", "Al", "N", "N", "N", "N", "Al", "Al", "Al", "Al", "N", "N", "N", "N", "Al", "Al", "Al", "Al", "N", "N", "N", "N", "Al", "Al", "Al", "Al", "N", "N", "N", "N", "Al", "Al", "Al", "Al", "N", "Sc", "Sc", "Sc", "In", "Sc", "Sc", "Sc", "In", "In", "Sc", "Sc", "Sc", "In", "Sc", "Sc", "Sc"], "cartesian_positions_angstrom": [[3.108, -0.004, -14.706], [-0.001, -0.002, -14.591], [-1.555, 2.69, -14.586], [1.552, 2.686, -14.59], [-0.001, 1.787, -13.34], [1.535, 0.902, -12.082], [4.68, 0.903, -12.08], [0.005, 3.559, -12.08], [3.11, 3.582, -11.888], [3.108, -0.001, -10.437], [0.001, 0.006, -10.377], [-1.546, 2.685, -10.376], [1.547, 2.685, -10.376], [-1.535, 4.491, -9.654], [3.107, 1.773, -9.654], [1.538, 4.491, -9.653], [0.001, 1.792, -9.642], [-1.55, 4.484, -7.807], [1.55, 4.484, -7.806], [3.106, 1.788, -7.806], [0.0, 1.792, -7.795], [4.658, 2.689, -7.16], [1.553, 2.689, -7.159], [6.211, -0.002, -7.159], [-0.001, 5.379, -7.151], [-0.0, -0.002, -5.294], [-1.554, 2.689, -5.294], [3.106, -0.001, -5.29], [1.554, 2.689, -5.293], [1.553, 4.482, -4.659], [3.106, 1.793, -4.659], [-1.554, 4.482, -4.659], [-0.0, 1.793, -4.661], [1.553, 4.483, -2.781], [3.106, 1.793, -2.781], [-1.553, 4.483, -2.781], [0.0, 1.793, -2.781], [0.0, 0.0, -2.193], [-1.553, 2.69, -2.193], [3.106, 0.0, -2.193], [1.553, 2.69, -2.193], [0.0, 0.0, -0.294], [-1.553, 2.69, -0.294], [3.106, 0.0, -0.294], [1.553, 2.69, -0.294], [1.553, 4.483, 0.294], [3.106, 1.793, 0.294], [-1.553, 4.483, 0.294], [0.0, 1.793, 0.294], [1.553, 4.483, 2.193], [3.106, 1.793, 2.193], [-1.553, 4.483, 2.193], [0.0, 1.793, 2.193], [0.0, 0.0, 2.781], [-1.553, 2.69, 2.781], [3.106, 0.0, 2.781], [1.553, 2.69, 2.781], [0.0, 0.001, 4.692], [-1.552, 2.689, 4.692], [3.106, 0.0, 4.692], [1.552, 2.69, 4.692], [1.553, 4.483, 5.258], [3.106, 1.794, 5.258], [-1.553, 4.483, 5.258], [0.0, 1.794, 5.263], [1.554, 4.483, 7.175], [-1.554, 4.483, 7.175], [3.106, 1.797, 7.176], [0.001, 1.794, 7.188], [3.106, 0.002, 7.725], [3.106, 5.376, 7.732], [4.656, 2.694, 7.734], [1.557, 2.694, 7.735], [3.104, 0.003, 9.64], [3.105, 5.377, 9.666], [-1.554, 2.692, 9.671], [1.553, 2.692, 9.673], [-0.001, 1.791, 10.224], [1.549, 4.487, 10.252], [3.106, 1.794, 10.251], [-1.554, 4.486, 10.253], [0.004, 1.778, 12.082], [1.595, 2.703, 12.909], [4.628, 2.702, 12.913], [3.112, 5.334, 12.936], [0.008, 5.368, 12.956], [3.115, 1.776, 15.633], [1.561, 4.467, 15.644], [-1.542, 4.467, 15.649], [0.012, 1.776, 15.673], [0.012, 5.361, 18.293], [1.556, 2.669, 18.297], [-3.098, 5.373, 18.301], [-1.536, 2.664, 18.299], [0.014, 1.777, 20.925], [1.558, 4.471, 20.934], [3.117, 1.769, 20.935], [-1.534, 4.471, 20.934]]}, "structure_relaxed_in_r2scan": {"lattice_angstrom": [[6.212, 0.0, 0.0], [-3.106, 5.38, 0.0], [0.009, -0.011, 38.218]], "species": ["In", "Sc", "Sc", "Sc", "N", "Sc", "Sc", "Sc", "Sc", "N", "N", "N", "N", "Al", "Al", "Al", "Al", "N", "N", "N", "N", "Al", "Al", "Al", "Al", "N", "N", "N", "N", "Al", "Al", "Al", "Al", "N", "N", "N", "N", "Al", "Al", "Al", "Al", "N", "N", "N", "N", "Al", "Al", "Al", "Al", "N", "N", "N", "N", "Al", "Al", "Al", "Al", "N", "N", "N", "N", "Al", "Al", "Al", "Al", "N", "N", "N", "N", "Al", "Al", "Al", "Al", "N", "N", "N", "N", "Al", "Al", "Al", "Al", "N", "Sc", "Sc", "Sc", "In", "Sc", "Sc", "Sc", "In", "In", "Sc", "Sc", "Sc", "In", "Sc", "Sc", "Sc"], "cartesian_positions_angstrom": [[3.106, -0.001, -14.68], [-0.001, 0.006, -14.575], [-1.544, 2.684, -14.578], [1.547, 2.686, -14.575], [-0.001, 1.792, -13.34], [1.528, 0.909, -12.065], [4.685, 0.908, -12.065], [0.002, 3.557, -12.066], [3.107, 3.585, -11.882], [3.106, -0.0, -10.355], [0.0, 0.007, -10.304], [-1.546, 2.686, -10.303], [1.547, 2.686, -10.304], [-1.538, 4.491, -9.668], [3.106, 1.776, -9.667], [1.539, 4.491, -9.668], [0.0, 1.793, -9.647], [-1.55, 4.485, -7.776], [1.55, 4.485, -7.777], [3.106, 1.789, -7.776], [0.0, 1.793, -7.762], [4.659, 2.69, -7.177], [1.553, 2.69, -7.177], [6.212, -0.0, -7.177], [0.0, 5.379, -7.168], [0.0, -0.002, -5.281], [-1.554, 2.69, -5.281], [3.106, -0.0, -5.277], [1.554, 2.69, -5.281], [1.554, 4.482, -4.674], [3.106, 1.794, -4.674], [-1.554, 4.482, -4.674], [0.0, 1.793, -4.678], [1.553, 4.483, -2.781], [3.106, 1.793, -2.781], [-1.553, 4.483, -2.781], [0.0, 1.793, -2.781], [0.0, 0.0, -2.193], [-1.553, 2.69, -2.193], [3.106, 0.0, -2.193], [1.553, 2.69, -2.193], [0.0, 0.0, -0.294], [-1.553, 2.69, -0.294], [3.106, 0.0, -0.294], [1.553, 2.69, -0.294], [1.553, 4.483, 0.294], [3.106, 1.793, 0.294], [-1.553, 4.483, 0.294], [0.0, 1.793, 0.294], [1.553, 4.483, 2.193], [3.106, 1.793, 2.193], [-1.553, 4.483, 2.193], [0.0, 1.793, 2.193], [0.0, 0.0, 2.781], [-1.553, 2.69, 2.781], [3.106, 0.0, 2.781], [1.553, 2.69, 2.781], [0.0, -0.001, 4.674], [-1.553, 2.69, 4.673], [3.106, -0.0, 4.672], [1.554, 2.69, 4.673], [1.552, 4.483, 5.278], [3.106, 1.792, 5.278], [-1.552, 4.483, 5.278], [0.0, 1.793, 5.276], [1.552, 4.483, 7.17], [-1.551, 4.483, 7.17], [3.107, 1.79, 7.17], [0.0, 1.792, 7.169], [3.106, -0.001, 7.792], [3.107, 5.375, 7.768], [4.657, 2.69, 7.768], [1.556, 2.69, 7.768], [3.107, -0.001, 9.69], [3.107, 5.382, 9.664], [-1.547, 2.686, 9.665], [1.55, 2.687, 9.664], [0.002, 1.791, 10.222], [1.571, 4.472, 10.313], [3.107, 1.813, 10.315], [-1.57, 4.471, 10.314], [0.005, 1.787, 12.076], [1.588, 2.703, 12.902], [4.631, 2.701, 12.9], [3.109, 5.34, 12.906], [0.005, 5.372, 13.027], [3.112, 1.767, 15.656], [1.544, 4.481, 15.654], [-1.534, 4.479, 15.659], [0.006, 1.782, 15.679], [0.009, 5.366, 18.296], [1.543, 2.669, 18.304], [-3.099, 5.388, 18.305], [-1.524, 2.664, 18.306], [0.007, 1.782, 20.931], [1.544, 4.481, 20.936], [3.112, 1.763, 20.932], [-1.53, 4.481, 20.932]]}}], "notes_on_the_results": {"notes": ["a negative interface energy may mean that the two crystals gain by reacting, or may come from where a free chemical potential was put in its range. The barrier is that of the arrangements found, and another search could give a different one", "the search could add or remove atoms at the chemical potentials given, as if from a reservoir, and the interface energy includes what that gained; had the two crystals been their only source, with pure elements left over, the same cells would give 0.66 J/m², or less if those elements reacted in turn"]}, "run_times": ["structure search with the learned potential PET-MAD, 2 runs (95 to 98 atoms): 440 to 455 s each on 16 vCPUs (AMD EPYC).", "r²SCAN relaxation in our DFT code (98 atoms): 197 s on 16 vCPUs (Intel Xeon).", "r²SCAN single point in our DFT code (98 atoms): 426 s on 16 vCPUs (AMD EPYC)."]}